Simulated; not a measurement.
{"material": "β-Al₀.₂₅In₀.₂₅Ga₁.₅O₃/β-Al₀.₅In₀.₅GaO₃ on β-Al₀.₅In₀.₅GaO₃(−201)", "family": "junctions of β-Ga₂O₃'s alloys", "design": {"substrate": "beta-Al0.5In0.5GaO3", "face": "-201", "first": "beta-Al0.25In0.25Ga1.5O3", "second": "beta-Al0.5In0.5GaO3"}, "junction": "β-Al₀.₂₅In₀.₂₅Ga₁.₅O₃/β-Al₀.₅In₀.₅GaO₃ on β-Al₀.₅In₀.₅GaO₃(−201)", "structure": "β-gallia", "substrate": "β-Al₀.₅In₀.₅GaO₃", "face": "(−201)", "method": {"program": "dft", "version": "0.2.0 for most permittivities and relaxations of superlattices", "settings": "PAW at 520 eV. Each layer is relaxed in r²SCAN as a strained bulk crystal. Its band edges are those of a dielectric-dependent hybrid, which is PBE0 with its share of exact exchange set once to the inverse of the layer's electronic permittivity in r²SCAN. r²SCAN adds the shifts from a finer k-mesh and from spin–orbit coupling. The potentials at the atoms of an r²SCAN superlattice line up the two layers, whose middles are held while the interfaces relax, and the barriers are the mean of its two interfaces'."}, "check_against_measurements": {"summary": "The barrier for electrons was compared with 10 measured junctions of β-(Al,Ga)₂O₃ on β-Ga₂O₃ (Bhuiyan et al., 2020, 2021 and 2023; Wakabayashi et al., 2018), each a valence offset from photoemission plus measured gaps, with up to 52% Al, which was rounded to eighths. Its mean error was 0.07 eV in a value and 0.12 eV in a change between two junctions, but nine of the ten come from one laboratory and are uncertain by 0.15 to 0.2 eV, and four are on (100), which isn't offered here since its calculated value depends by up to 0.2 eV on where the alloy's cell is cut. The barrier for holes, on which the type of alignment rests, failed its check, and the face's effect, alloys with In or more Al, other substrates and the gaps are unchecked.", "properties": {"barrier for electrons": {"bar": "met", "least_change_taken_as_resolved": "0.2 eV"}}, "failed": {"barrier for holes": "an error in a change of 0.133 eV, against a bar of 0.06 and 0.125 for predicting no change"}}, "warnings": "An alloy is one small ordered cell, the interfaces are undoped, and the atoms don't vibrate. Whether a layer could be grown, or would relax its strain, separate or take another structure, is untested.", "definitions": "The barrier for electrons is the second layer's conduction edge less the first's, and that for holes is the first's valence edge less the second's. Of the four methods, the last is the result, and the only one that the check against measurements speaks of. The substrate only sets the lattice in the plane. Strain is positive under tension, against a lattice that in an alloy is interpolated linearly between calculated ones.", "barriers_from_the_first_layer_into_the_second_eV": {"r²SCAN": {"electrons": 0.132, "holes": -0.267}, "HSE06": {"electrons": 0.101, "holes": -0.274}, "dielectric-dependent hybrid": {"electrons": 0.124, "holes": -0.231}, "that hybrid with spin–orbit coupling": {"electrons": 0.124, "holes": -0.23}}, "calculated_alignment": "staggered (type II)", "layers": [{"material": "β-Al₀.₂₅In₀.₂₅Ga₁.₅O₃", "is_an_ordered_model_of_an_alloy": true, "strains_along_the_cell_vectors_in_the_plane_percent": [1.28, 0.98], "principal_strains_in_the_plane_percent": [0.98, 1.28], "strain_along_the_growth_percent": -0.97, "mean_bonds_A": {"In–O": 2.149, "Al–O": 1.964, "Ga–O": 2.02, "Ga–O in tetrahedra": 1.853}, "electronic_permittivity_r2scan": 3.73, "share_of_exact_exchange": 0.268, "orbitals_of_the_edges_r2scan": {"valence": {"O 2p": 0.985, "Ga 3d": 0.01}, "conduction": {"O 2s": 0.3, "O 2p": 0.036, "In 5s": 0.124, "Al 3s": 0.039, "Ga 4s": 0.489, "Ga 4p": 0.011}}, "gap_eV": {"r²SCAN": 2.777, "HSE06": 3.89, "dielectric-dependent hybrid": 4.793, "that hybrid with spin–orbit coupling": 4.794}, "structure_before_relaxing_A": {"symbols": ["O", "O", "O", "O", "O", "O", "O", "O", "O", "O", "O", "O", "In", "Al", "Ga", "Ga", "Ga", "Ga", "Ga", "Ga"], "cell": [[15.11886, 0.0, 0.0], [0.0, 3.1, 0.0], [3.424989, 0.0, 4.679213]], "positions": [[3.358785, 0.0, 1.015389], [10.918215, 1.55, 1.015389], [13.377745, 0.0, 1.029427], [5.818315, 1.55, 1.029427], [8.406576, 0.0, 1.239992], [15.966006, 1.55, 1.239992], [10.137272, 0.0, 3.439222], [2.577842, 1.55, 3.439222], [5.166103, 0.0, 3.649786], [12.725533, 1.55, 3.649786], [15.185063, 0.0, 3.663824], [7.625633, 1.55, 3.663824], [5.160962, 0.0, 0.028075], [12.720392, 1.55, 0.028075], [13.382886, 0.0, 4.651138], [5.823456, 1.55, 4.651138], [15.076783, 0.0, 1.801497], [7.517353, 1.55, 1.801497], [3.467065, 0.0, 2.877716], [11.026495, 1.55, 2.877716]]}, "structure_after_relaxing_A": {"symbols": ["O", "O", "O", "O", "O", "O", "O", "O", "O", "O", "O", "O", "In", "Al", "Ga", "Ga", "Ga", "Ga", "Ga", "Ga"], "cell": [[15.11886, 0.0, 0.0], [0.0, 3.1, 0.0], [3.5077, 0.0, 4.665157]], "positions": [[3.211948, -0.0, 1.052483], [11.073481, 1.55, 0.976203], [13.380165, 0.0, 0.953096], [5.962728, 1.55, 1.123394], [8.553011, 0.0, 1.25006], [15.881292, 1.55, 1.241665], [10.399548, 0.0, 3.374828], [2.527913, 1.55, 3.479901], [5.052026, -0.0, 3.684393], [12.886327, 1.55, 3.666121], [15.287943, 0.0, 3.656299], [7.551561, 1.55, 3.605423], [5.15393, 0.0, -0.003238], [12.720342, 1.55, 0.002938], [13.565222, 0.0, 4.653633], [5.751902, 1.55, 4.647297], [15.034339, -0.0, 1.787033], [7.660787, 1.55, 1.744175], [3.366234, -0.0, 2.919677], [11.244894, 1.55, 2.836193]]}}, {"material": "β-Al₀.₅In₀.₅GaO₃", "is_an_ordered_model_of_an_alloy": true, "strains_along_the_cell_vectors_in_the_plane_percent": [0.0, 0.0], "principal_strains_in_the_plane_percent": [0.0, 0.0], "strain_along_the_growth_percent": 0.1, "mean_bonds_A": {"In–O": 2.143, "Al–O": 1.974, "Ga–O in tetrahedra": 1.85}, "electronic_permittivity_r2scan": 3.63, "share_of_exact_exchange": 0.275, "orbitals_of_the_edges_r2scan": {"valence": {"O 2p": 0.985, "Ga 3d": 0.009}, "conduction": {"O 2s": 0.279, "O 2p": 0.084, "In 5s": 0.232, "In 5p": 0.011, "Al 3s": 0.076, "Ga 4s": 0.31, "Ga 4p": 0.006}}, "gap_eV": {"r²SCAN": 2.642, "HSE06": 3.717, "dielectric-dependent hybrid": 4.686, "that hybrid with spin–orbit coupling": 4.688}, "structure_before_relaxing_A": {"symbols": ["O", "O", "O", "O", "O", "O", "O", "O", "O", "O", "O", "O", "In", "Al", "In", "Al", "Ga", "Ga", "Ga", "Ga"], "cell": [[15.11886, 0.0, 0.0], [0.0, 3.1, 0.0], [3.470279, 0.0, 4.730629]], "positions": [[3.368613, 0.0, 1.026547], [10.928043, 1.55, 1.026547], [13.387709, 0.0, 1.040738], [5.828279, 1.55, 1.040738], [8.418578, 0.0, 1.253617], [15.978008, 1.55, 1.253617], [10.17056, 0.0, 3.477013], [2.61113, 1.55, 3.477013], [5.201429, 0.0, 3.689891], [12.760859, 1.55, 3.689891], [15.220525, 0.0, 3.704083], [7.661095, 1.55, 3.704083], [5.161234, 0.0, 0.028384], [12.720664, 1.55, 0.028384], [13.427904, 0.0, 4.702246], [5.868475, 1.55, 4.702246], [15.09422, 0.0, 1.821292], [7.53479, 1.55, 1.821292], [3.494919, 0.0, 2.909337], [11.054349, 1.55, 2.909337]]}, "structure_after_relaxing_A": {"symbols": ["O", "O", "O", "O", "O", "O", "O", "O", "O", "O", "O", "O", "In", "Al", "In", "Al", "Ga", "Ga", "Ga", "Ga"], "cell": [[15.11886, 0.0, 0.0], [0.0, 3.1, 0.0], [3.51796, 0.0, 4.73552]], "positions": [[3.180932, 0.0, 1.068217], [11.200852, 1.55, 1.018442], [13.520293, 0.0, 0.921948], [5.813113, 1.55, 1.156184], [8.342641, 0.0, 1.351934], [15.982723, 1.55, 1.230722], [10.294179, 0.0, 3.383586], [2.654097, 1.55, 3.504798], [5.116526, 0.0, 3.813572], [12.823706, 1.55, 3.579336], [15.455888, 0.0, 3.667303], [7.435967, 1.55, 3.717078], [5.072847, 0.0, -0.0168], [12.875188, 1.55, -0.016568], [13.563972, 0.0, 4.75232], [5.761631, 1.55, 4.752088], [15.159892, 0.0, 1.800956], [7.468914, 1.55, 1.864836], [3.476928, 0.0, 2.934565], [11.167905, 1.55, 2.870684]]}}], "superlattice": {"thicknesses_A": {"β-Al₀.₂₅In₀.₂₅Ga₁.₅O₃": 14.0, "β-Al₀.₅In₀.₅GaO₃": 14.2}, "atoms_held": [1, 4, 7, 10, 13, 16, 19, 22, 25, 28, 31, 34, 37, 40, 43, 46, 49, 52, 55, 58, 61, 64, 67, 70, 73, 76, 79, 82, 85, 88, 91, 94, 97, 100, 103, 106, 109, 112, 115, 118], "structure_before_relaxing_A": {"symbols": ["O", "O", "O", "O", "O", "O", "O", "O", "O", "O", "O", "O", "O", "O", "O", "O", "O", "O", "O", "O", "O", "O", "O", "O", "O", "O", "O", "O", "O", "O", "O", "O", "O", "O", "O", "O", "In", "In", "In", "Al", "Al", "Al", "Ga", "Ga", "Ga", "Ga", "Ga", "Ga", "Ga", "Ga", "Ga", "Ga", "Ga", "Ga", "Ga", "Ga", "Ga", "Ga", "Ga", "Ga", "O", "O", "O", "O", "O", "O", "O", "O", "O", "O", "O", "O", "O", "O", "O", "O", "O", "O", "O", "O", "O", "O", "O", "O", "O", "O", "O", "O", "O", "O", "O", "O", "O", "O", "O", "O", "In", "In", "In", "Al", "Al", "Al", "In", "In", "In", "Al", "Al", "Al", "Ga", "Ga", "Ga", "Ga", "Ga", "Ga", "Ga", "Ga", "Ga", "Ga", "Ga", "Ga"], "cell": [[15.11886, 0.0, 0.0], [0.0, 3.1, 0.0], [5.95812, 0.0, 28.202031]], "positions": [[3.211948, 0.0, 1.052483], [6.719648, 0.0, 5.71764], [10.227348, 0.0, 10.382797], [11.073481, 1.55, 0.976203], [14.581181, 1.55, 5.64136], [2.970021, 1.55, 10.306517], [13.380165, 0.0, 0.953096], [1.769005, 0.0, 5.618253], [5.276705, 0.0, 10.28341], [5.962728, 1.55, 1.123394], [9.470428, 1.55, 5.788551], [12.978128, 1.55, 10.453708], [8.553011, 0.0, 1.25006], [12.060711, 0.0, 5.915217], [15.568411, 0.0, 10.580374], [0.762432, 1.55, 1.241665], [4.270132, 1.55, 5.906822], [7.777832, 1.55, 10.571979], [10.399548, 0.0, 3.374828], [13.907248, 0.0, 8.039985], [17.414948, 0.0, 12.705142], [2.527913, 1.55, 3.479901], [6.035613, 1.55, 8.145058], [9.543313, 1.55, 12.810215], [5.052026, 0.0, 3.684393], [8.559726, 0.0, 8.34955], [12.067426, 0.0, 13.014707], [12.886327, 1.55, 3.666121], [16.394027, 1.55, 8.331278], [4.782867, 1.55, 12.996435], [15.287943, 0.0, 3.656299], [3.676783, 0.0, 8.321456], [7.184483, 0.0, 12.986613], [7.551561, 1.55, 3.605423], [11.059261, 1.55, 8.27058], [14.566961, 1.55, 12.935737], [11.11205, 0.0, 28.198793], [8.66163, 0.0, 4.661919], [12.16933, 0.0, 9.327076], [12.720342, 1.55, 0.002938], [1.109182, 1.55, 4.668095], [4.616882, 1.55, 9.333252], [13.565222, 0.0, 4.653633], [17.072922, 0.0, 9.31879], [5.461762, 0.0, 13.983947], [5.751902, 1.55, 4.647297], [9.259602, 1.55, 9.312454], [12.767302, 1.55, 13.977611], [15.034339, 0.0, 1.787033], [3.423179, 0.0, 6.45219], [6.930879, 0.0, 11.117347], [7.660787, 1.55, 1.744175], [11.168487, 1.55, 6.409332], [14.676187, 1.55, 11.074489], [3.366234, 0.0, 2.919677], [6.873934, 0.0, 7.584834], [10.381634, 0.0, 12.249991], [11.244894, 1.55, 2.836193], [14.752594, 1.55, 7.50135], [3.141434, 1.55, 12.166507], [13.704032, 0.0, 15.063688], [17.221992, 0.0, 19.799208], [5.621092, 0.0, 24.534728], [6.605092, 1.55, 15.013913], [10.123052, 1.55, 19.749433], [13.641012, 1.55, 24.484953], [8.924533, 0.0, 14.917419], [12.442493, 0.0, 19.652939], [15.960453, 0.0, 24.388459], [16.336213, 1.55, 15.151655], [4.735313, 1.55, 19.887175], [8.253273, 1.55, 24.622695], [3.746881, 0.0, 15.347405], [7.264841, 0.0, 20.082925], [10.782801, 0.0, 24.818445], [11.386963, 1.55, 15.226193], [14.904923, 1.55, 19.961713], [18.422883, 1.55, 24.697233], [5.698419, 0.0, 17.379057], [9.216379, 0.0, 22.114577], [12.734339, 0.0, 26.850097], [13.177197, 1.55, 17.500269], [16.695157, 1.55, 22.235789], [20.213117, 1.55, 26.971309], [15.639626, 0.0, 17.809043], [19.157586, 0.0, 22.544563], [7.556686, 0.0, 27.280083], [8.227946, 1.55, 17.574807], [11.745906, 1.55, 22.310327], [15.263866, 1.55, 27.045847], [10.860128, 0.0, 17.662774], [14.378088, 0.0, 22.398294], [17.896048, 0.0, 27.133814], [17.959067, 1.55, 17.712549], [6.358167, 1.55, 22.448069], [9.876127, 1.55, 27.183589], [15.595947, 0.0, 13.978671], [3.995047, 0.0, 18.714191], [7.513007, 0.0, 23.449711], [8.279428, 1.55, 13.978903], [11.797388, 1.55, 18.714423], [15.315348, 1.55, 23.449943], [8.968212, 0.0, 18.747791], [12.486172, 0.0, 23.483311], [10.046012, 0.0, 0.0168], [16.284731, 1.55, 18.747559], [19.802691, 1.55, 23.483079], [2.243671, 1.55, 0.016568], [10.564132, 0.0, 15.796427], [14.082092, 0.0, 20.531947], [17.600052, 0.0, 25.267467], [17.992014, 1.55, 15.860307], [6.391114, 1.55, 20.595827], [9.909074, 1.55, 25.331347], [14.000028, 0.0, 16.930036], [17.517988, 0.0, 21.665556], [5.917088, 0.0, 26.401076], [6.572145, 1.55, 16.866155], [10.090105, 1.55, 21.601675], [13.608065, 1.55, 26.337195]]}, "structure_after_relaxing_A": {"symbols": ["O", "O", "O", "O", "O", "O", "O", "O", "O", "O", "O", "O", "O", "O", "O", "O", "O", "O", "O", "O", "O", "O", "O", "O", "O", "O", "O", "O", "O", "O", "O", "O", "O", "O", "O", "O", "In", "In", "In", "Al", "Al", "Al", "Ga", "Ga", "Ga", "Ga", "Ga", "Ga", "Ga", "Ga", "Ga", "Ga", "Ga", "Ga", "Ga", "Ga", "Ga", "Ga", "Ga", "Ga", "O", "O", "O", "O", "O", "O", "O", "O", "O", "O", "O", "O", "O", "O", "O", "O", "O", "O", "O", "O", "O", "O", "O", "O", "O", "O", "O", "O", "O", "O", "O", "O", "O", "O", "O", "O", "In", "In", "In", "Al", "Al", "Al", "In", "In", "In", "Al", "Al", "Al", "Ga", "Ga", "Ga", "Ga", "Ga", "Ga", "Ga", "Ga", "Ga", "Ga", "Ga", "Ga"], "cell": [[15.11886, 0.0, 0.0], [0.0, 3.1, 0.0], [5.95812, 0.0, 28.202031]], "positions": [[3.146322, -0.0, 1.04459], [6.719648, 0.0, 5.71764], [10.231535, -0.0, 10.389959], [11.229341, 1.55, 1.00243], [14.581181, 1.55, 5.64136], [2.973114, 1.55, 10.310325], [13.487543, 0.0, 0.903746], [1.769005, 0.0, 5.618253], [5.284073, 0.0, 10.291426], [5.828429, 1.55, 1.116718], [9.470428, 1.55, 5.788551], [12.985501, 1.55, 10.452482], [8.360669, -0.0, 1.303004], [12.060711, 0.0, 5.915217], [15.572101, 0.0, 10.579853], [0.83849, 1.55, 1.223236], [4.270132, 1.55, 5.906822], [7.778335, 1.55, 10.577], [10.381419, 0.0, 3.327895], [13.907248, 0.0, 8.039985], [17.414636, -0.0, 12.712704], [2.534426, 1.55, 3.487947], [6.035613, 1.55, 8.145058], [9.549541, 1.55, 12.81406], [5.052276, 0.0, 3.67761], [8.559726, 0.0, 8.34955], [12.087655, 0.0, 13.029425], [12.898849, 1.55, 3.687832], [16.394027, 1.55, 8.331278], [4.768804, 1.55, 13.018136], [15.297935, 0.0, 3.648545], [3.676783, 0.0, 8.321456], [7.181558, -0.0, 13.011124], [7.517219, 1.55, 3.646704], [11.059261, 1.55, 8.27058], [14.581328, 1.55, 12.938808], [11.02071, -0.0, 28.172249], [8.66163, 0.0, 4.661919], [12.167452, -0.0, 9.336244], [12.855732, 1.55, -0.054436], [1.109182, 1.55, 4.668095], [4.623932, 1.55, 9.343134], [13.581992, 0.0, 4.664562], [17.072922, 0.0, 9.31879], [5.448838, -0.0, 13.999251], [5.741705, 1.55, 4.663867], [9.259602, 1.55, 9.312454], [12.789931, 1.55, 14.00183], [15.112137, 0.0, 1.768323], [3.423179, 0.0, 6.45219], [6.939779, -0.0, 11.139367], [7.493671, 1.55, 1.801472], [11.168487, 1.55, 6.409332], [14.681002, 1.55, 11.080651], [3.364429, 0.0, 2.905254], [6.873934, 0.0, 7.584834], [10.396329, -0.0, 12.267848], [11.276182, 1.55, 2.861114], [14.752594, 1.55, 7.50135], [3.137803, 1.55, 12.171404], [13.771703, 0.0, 15.071953], [17.221992, 0.0, 19.799208], [5.616427, 0.0, 24.526095], [6.458755, 1.55, 14.986866], [10.123052, 1.55, 19.749433], [13.640196, 1.55, 24.48152], [8.824516, -0.0, 14.957753], [12.442493, 0.0, 19.652939], [15.953229, -0.0, 24.380843], [16.466395, 1.55, 15.153344], [4.735313, 1.55, 19.887175], [8.24319, 1.55, 24.623046], [3.933411, 0.0, 15.29149], [7.264841, 0.0, 20.082925], [10.777094, -0.0, 24.815968], [11.313358, 1.55, 15.245973], [14.904923, 1.55, 19.961713], [18.4219, 1.55, 24.691728], [5.718969, -0.0, 17.424972], [9.216379, 0.0, 22.114577], [12.733845, 0.0, 26.838344], [13.17255, 1.55, 17.493712], [16.695157, 1.55, 22.235789], [20.209296, 1.55, 26.962551], [15.642562, -0.0, 17.816925], [19.157586, 0.0, 22.544563], [7.536784, -0.0, 27.267143], [8.217546, 1.55, 17.548992], [11.745906, 1.55, 22.310327], [15.275734, 1.55, 27.034176], [10.850266, -0.0, 17.670233], [14.378088, 0.0, 22.398294], [17.898353, 0.0, 27.108687], [17.993677, 1.55, 17.67034], [6.358167, 1.55, 22.448069], [9.859449, 1.55, 27.177032], [15.68504, 0.0, 13.998856], [3.995047, 0.0, 18.714191], [7.5138, 0.0, 23.439985], [8.148462, 1.55, 14.034849], [11.797388, 1.55, 18.714423], [15.308284, 1.55, 23.440668], [8.951614, -0.0, 18.73757], [12.486172, 0.0, 23.483311], [10.063318, 0.0, 0.007542], [16.292831, 1.55, 18.734707], [19.802691, 1.55, 23.483079], [2.220622, 1.55, -0.004932], [10.488793, -0.0, 15.815283], [14.082092, 0.0, 20.531947], [17.591505, 0.0, 25.245465], [18.153127, 1.55, 15.802152], [6.391114, 1.55, 20.595827], [9.902582, 1.55, 25.322298], [14.006063, -0.0, 16.945764], [17.517988, 0.0, 21.665556], [5.905466, 0.0, 26.381837], [6.543412, 1.55, 16.842519], [10.090105, 1.55, 21.601675], [13.614349, 1.55, 26.334576]]}}, "run_times": ["r²SCAN relaxation of a strained layer in the DFT code, 2 runs (20 atoms): 24 to 46 s each on 16 vCPUs (AMD EPYC).", "r²SCAN bands and permittivity of a strained layer in the DFT code, 2 runs (20 atoms): 45 to 158 s each on 16 vCPUs (AMD EPYC).", "r²SCAN, HSE06, dielectric-dependent hybrid and spin–orbit levels of a strained layer in the DFT code, 2 runs (20 atoms): 88 to 95 s each on 16 vCPUs (Intel Xeon).", "r²SCAN relaxation of the superlattice (120 atoms): 85 s on 16 vCPUs (AMD EPYC)."]}